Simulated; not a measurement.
{"series": "recombinative desorption, as the crystal changes (reaction: H* + H* → H₂(g); face: (001)-2×1; cover of the other sites: none; site: the two atoms of one dimer; strain: strained by −3.0% in its plane)", "what_changes": "the crystal", "about": "These values are gathered from the members' own records, and the series may have further members that aren't given here. A pair of members is compared in the methods that have both. The methods disagree on it if two put it in opposite orders, each by more than any stated margin, and it's otherwise too close to tell if one is within that margin. Signs are counted likewise. A percentage is null where the mean size is within the margin. Agreement between methods doesn't show that they're right.", "quantities": [{"quantity": "the barrier from the lowest earlier minimum on the surface to the saddle, in eV", "methods_and_checks": ["Plane-wave PAW DFT on slabs in the DFT code, with no zero-point terms. A learned potential proposed the structures, r²SCAN+rVV10 converged them, and any other method is a single point on those. This sort of step missed our check against measurements. Against 6 measured barriers to the desorption of H₂ from Si, Ge and diamond, and of HCl and HBr from Ge, with zero-point terms added and the lowest of our mechanisms for each, r²SCAN+rVV10 was off by 0.33 eV on average (15% of their mean size), and too high in 4. On the same structures the error was 0.34 eV (15%) in HSE06-D3(BJ), 0.43 eV (19%) in rev-vdW-DF2, 0.49 eV (21%) in RPBE. Of 8 differences over 0.3 eV between those cases, r²SCAN+rVV10 had the right sign in 8, and was off by 0.63 eV (39%) on average. Most of the references rest on desorption peaks with an assumed prefactor, and are uncertain by about 15%. The largest misses, on diamond, are each for one mechanism. RPBE has no dispersion term, so can put a state that dispersion binds, as it does a large adsorbed molecule, far too high. The methods' agreement is therefore also counted without it."], "members": [{"member": "Ge, at the two atoms of one dimer (Ge–H and Ge–H)", "note": "Its own record lists a doubt.", "r²SCAN+rVV10": 1.97, "HSE06-D3(BJ)": 1.97, "rev-vdW-DF2": 1.69, "RPBE": 1.73}, {"member": "Si, at the two atoms of one dimer (Si–H and Si–H)", "r²SCAN+rVV10": 2.45, "HSE06-D3(BJ)": 2.41, "rev-vdW-DF2": 2.29, "RPBE": 2.29}], "agreement": {"margin": 0.03, "all methods but RPBE": {"on_each_member's_sign": {"agree": 2, "disagree": 0}, "on_each_pair's_order": {"agree": 1, "disagree": 0}}, "all methods": {"on_each_member's_sign": {"agree": 2, "disagree": 0}, "on_each_pair's_order": {"agree": 1, "disagree": 0}}, "HSE06-D3(BJ) against r²SCAN+rVV10": {"on_each_member's_sign": {"agree": 2, "disagree": 0}, "on_each_pair's_order": {"agree": 1, "disagree": 0}, "mean_difference": -0.02, "mean_absolute_difference_as_percent_of_the_mean_size": 0.9, "mean_absolute_difference_in_changes_between_members_as_percent_of_their_mean_size": 8.3}, "rev-vdW-DF2 against r²SCAN+rVV10": {"on_each_member's_sign": {"agree": 2, "disagree": 0}, "on_each_pair's_order": {"agree": 1, "disagree": 0}, "mean_difference": -0.22, "mean_absolute_difference_as_percent_of_the_mean_size": 10.0, "mean_absolute_difference_in_changes_between_members_as_percent_of_their_mean_size": 25.0}, "RPBE against r²SCAN+rVV10": {"on_each_member's_sign": {"agree": 2, "disagree": 0}, "on_each_pair's_order": {"agree": 1, "disagree": 0}, "mean_difference": -0.2, "mean_absolute_difference_as_percent_of_the_mean_size": 9.0, "mean_absolute_difference_in_changes_between_members_as_percent_of_their_mean_size": 16.7}}}, {"quantity": "the largest rise on the whole way from the reactants to the products, any desorption included, in eV", "methods_and_checks": ["Plane-wave PAW DFT on slabs in the DFT code, with no zero-point terms. A learned potential proposed the structures, r²SCAN+rVV10 converged them, and any other method is a single point on those. This sort of step missed our check against measurements. Against 6 measured barriers to the desorption of H₂ from Si, Ge and diamond, and of HCl and HBr from Ge, with zero-point terms added and the lowest of our mechanisms for each, r²SCAN+rVV10 was off by 0.33 eV on average (15% of their mean size), and too high in 4. On the same structures the error was 0.34 eV (15%) in HSE06-D3(BJ), 0.43 eV (19%) in rev-vdW-DF2, 0.49 eV (21%) in RPBE. Of 8 differences over 0.3 eV between those cases, r²SCAN+rVV10 had the right sign in 8, and was off by 0.63 eV (39%) on average. Most of the references rest on desorption peaks with an assumed prefactor, and are uncertain by about 15%. The largest misses, on diamond, are each for one mechanism. RPBE has no dispersion term, so can put a state that dispersion binds, as it does a large adsorbed molecule, far too high. The methods' agreement is therefore also counted without it."], "members": [{"member": "Ge, at the two atoms of one dimer (Ge–H and Ge–H)", "note": "Its own record lists a doubt.", "r²SCAN+rVV10": 1.97, "HSE06-D3(BJ)": 1.97, "rev-vdW-DF2": 1.69, "RPBE": 1.73}, {"member": "Si, at the two atoms of one dimer (Si–H and Si–H)", "r²SCAN+rVV10": 2.45, "HSE06-D3(BJ)": 2.41, "rev-vdW-DF2": 2.29, "RPBE": 2.29}], "agreement": {"margin": 0.03, "all methods but RPBE": {"on_each_member's_sign": {"agree": 2, "disagree": 0}, "on_each_pair's_order": {"agree": 1, "disagree": 0}}, "all methods": {"on_each_member's_sign": {"agree": 2, "disagree": 0}, "on_each_pair's_order": {"agree": 1, "disagree": 0}}, "HSE06-D3(BJ) against r²SCAN+rVV10": {"on_each_member's_sign": {"agree": 2, "disagree": 0}, "on_each_pair's_order": {"agree": 1, "disagree": 0}, "mean_difference": -0.02, "mean_absolute_difference_as_percent_of_the_mean_size": 0.9, "mean_absolute_difference_in_changes_between_members_as_percent_of_their_mean_size": 8.3}, "rev-vdW-DF2 against r²SCAN+rVV10": {"on_each_member's_sign": {"agree": 2, "disagree": 0}, "on_each_pair's_order": {"agree": 1, "disagree": 0}, "mean_difference": -0.22, "mean_absolute_difference_as_percent_of_the_mean_size": 10.0, "mean_absolute_difference_in_changes_between_members_as_percent_of_their_mean_size": 25.0}, "RPBE against r²SCAN+rVV10": {"on_each_member's_sign": {"agree": 2, "disagree": 0}, "on_each_pair's_order": {"agree": 1, "disagree": 0}, "mean_difference": -0.2, "mean_absolute_difference_as_percent_of_the_mean_size": 9.0, "mean_absolute_difference_in_changes_between_members_as_percent_of_their_mean_size": 16.7}}}, {"quantity": "the reaction energy, in eV", "methods_and_checks": ["Plane-wave PAW DFT on slabs in the DFT code, with no zero-point terms. A learned potential proposed the structures, r²SCAN+rVV10 converged them, and any other method is a single point on those. This sort of step missed our check against measurements. Against 6 measured barriers to the desorption of H₂ from Si, Ge and diamond, and of HCl and HBr from Ge, with zero-point terms added and the lowest of our mechanisms for each, r²SCAN+rVV10 was off by 0.33 eV on average (15% of their mean size), and too high in 4. On the same structures the error was 0.34 eV (15%) in HSE06-D3(BJ), 0.43 eV (19%) in rev-vdW-DF2, 0.49 eV (21%) in RPBE. Of 8 differences over 0.3 eV between those cases, r²SCAN+rVV10 had the right sign in 8, and was off by 0.63 eV (39%) on average. Most of the references rest on desorption peaks with an assumed prefactor, and are uncertain by about 15%. The largest misses, on diamond, are each for one mechanism. RPBE has no dispersion term, so can put a state that dispersion binds, as it does a large adsorbed molecule, far too high. The methods' agreement is therefore also counted without it."], "members": [{"member": "Ge, at the two atoms of one dimer (Ge–H and Ge–H)", "note": "Its own record lists a doubt.", "r²SCAN+rVV10": 1.2, "HSE06-D3(BJ)": 1.17, "rev-vdW-DF2": 0.78, "RPBE": 0.64}, {"member": "Si, at the two atoms of one dimer (Si–H and Si–H)", "r²SCAN+rVV10": 2.02, "HSE06-D3(BJ)": 1.98, "rev-vdW-DF2": 1.75, "RPBE": 1.59}], "agreement": {"margin": 0.03, "all methods but RPBE": {"on_each_member's_sign": {"agree": 2, "disagree": 0}, "on_each_pair's_order": {"agree": 1, "disagree": 0}}, "all methods": {"on_each_member's_sign": {"agree": 2, "disagree": 0}, "on_each_pair's_order": {"agree": 1, "disagree": 0}}, "HSE06-D3(BJ) against r²SCAN+rVV10": {"on_each_member's_sign": {"agree": 2, "disagree": 0}, "on_each_pair's_order": {"agree": 1, "disagree": 0}, "mean_difference": -0.035, "mean_absolute_difference_as_percent_of_the_mean_size": 2.2, "mean_absolute_difference_in_changes_between_members_as_percent_of_their_mean_size": 1.2}, "rev-vdW-DF2 against r²SCAN+rVV10": {"on_each_member's_sign": {"agree": 2, "disagree": 0}, "on_each_pair's_order": {"agree": 1, "disagree": 0}, "mean_difference": -0.345, "mean_absolute_difference_as_percent_of_the_mean_size": 21.4, "mean_absolute_difference_in_changes_between_members_as_percent_of_their_mean_size": 18.3}, "RPBE against r²SCAN+rVV10": {"on_each_member's_sign": {"agree": 2, "disagree": 0}, "on_each_pair's_order": {"agree": 1, "disagree": 0}, "mean_difference": -0.495, "mean_absolute_difference_as_percent_of_the_mean_size": 30.7, "mean_absolute_difference_in_changes_between_members_as_percent_of_their_mean_size": 15.9}}}]}